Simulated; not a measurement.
{"formula": "SrCaH2Cl2", "space_group": "P4mm", "property": "band gap", "method": {"name": "HSE06, without phonons or spin–orbit coupling, but for the values that name the coupling", "program": "dft"}, "structure": {"cell": {"a": 3.969, "c": 6.899}, "sites": [["Sr", "1a", 0, 0, 0], ["Ca", "1b", 0.5, 0.5, 0.3968], ["H", "2c", 0.5, 0, 0.2094], ["Cl", "1a", 0, 0, 0.5445], ["Cl", "1b", 0.5, 0.5, 0.8414]], "relaxed_in": "r²SCAN", "starting_structure": "a calculated one from the Open Quantum Materials Database"}, "values": {"band_gap_eV": 5.0, "gap_type": "direct", "valence_top_at": "Z", "conduction_bottom_at": "Z", "least_direct_gap_eV": 5.0, "band_gap_with_spin_orbit_eV": 5.0}, "ground_state": {"method": "r²SCAN", "program": "dft", "energy_above_hull_meV_per_atom": 13, "band_gap_eV": 4.32, "magnetic_order": "none"}, "notes_on_the_results": {"notes": ["Spin–orbit coupling doesn't change the gap in r²SCAN on this structure, and so is taken not to change HSE06's."], "on_the_method": {"known_error": "In our tests on ten ionic halides to which it gave 4 to 6 eV, HSE06 was 1.1 to 2.6 eV narrower than the measured band gap."}}, "run_times": {"this_property": ["HSE06 single point with band energies (6 atoms, 75 k-points, bands at 4 k-points): 8 s on 16 vCPUs (Intel Xeon).", "r²SCAN+SOC single point with band energies (6 atoms, 96 k-points, with a search for the band edges over many further k-points): 11 s on 16 vCPUs (Intel Xeon).", "Together these used 5.1 vCPU-minutes.", "Of these, the runs added for a study of the band edges with spin–orbit coupling (methods run: r²SCAN+SOC) used 2.9 vCPU-minutes.", "A calculation may also rest on runs that weren't added for it."]}}